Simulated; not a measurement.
{"formula": "SbSI", "space_group": "Pnma", "property": "relaxed structure and ground state", "method": {"name": "BEEF-vdW", "program": "VASP 6.6.1", "in_general": "The crystal is relaxed with density functional theory in VASP, a plane-wave PAW code, using BEEF-vdW, a nonlocal van der Waals functional that was trained on molecules, solids and surfaces, with spin. DFT starts from a learned potential's guess (PET-MAD or PET-OMat) where that lies near the starting structure, and from the starting structure too where the guess goes far. A few collinear magnetic orders are tried wherever a moment survives, and the relaxation keeps the starting symmetry unless such an order lowers it. All this is at 0 K, for perfectly ordered crystals, without zero-point energy, spin–orbit coupling or a Hubbard U. VASP gives the energies, forces and stresses, and our own optimiser moves the atoms and the cell, with the stress corrected for the finite cutoff.", "caveats": ["Spin–orbit coupling, which is left out, may narrow this gap. In our tests on 207 iodides, pooled over methods from PBE and r²SCAN to hybrids and G₀W₀, it took 0.2 eV off the gap in the median, and up to 0.5."]}, "values": {"volume_Å3_per_atom": 34.66, "density_g_per_cm3": 4.48, "formation_energy_eV_per_atom": -0.334, "band_gap_eV": 1.72, "least_direct_gap_eV": 1.85, "magnetic_order": "none"}, "structure": {"cell": {"a": 9.138, "b": 4.164, "c": 10.931}, "sites": [["Sb", "4c", 0.0988, 0.25, 0.1236], ["S", "4c", 0.3479, 0.25, 0.4657], ["I", "4c", 0.0234, 0.25, 0.6851]], "relaxed_in": "BEEF-vdW", "starting_structure": "a measured one from the Crystallography Open Database", "before_relaxation": {"space_group": "Pnma", "cell": {"a": 8.52, "b": 4.1, "c": 10.13}, "sites": [["Sb", "4c", 0.1189, 0.25, 0.1243], ["S", "4c", 0.3404, 0.25, 0.4502], ["I", "4c", 0.008, 0.25, 0.6724]]}}, "measured": ["Measured at an unlisted temperature: a = 8.520 Å, b = 4.100 Å and c = 10.130 Å (Kikuchi et al., Journal of the Physical Society of Japan 23, 337, 1967; COD 1537520). The relaxed volume is 17.5% larger. In the measured cell, the relaxed fractional coordinates put every atom within 0.19 Å of its measured place."], "notes_on_the_results": {"notes": ["Relaxed SbSI: space group Pnma, 12 atoms in the primitive cell, 34.66 Å³ per atom, 4.48 g/cm³", "Neighbours: Sb has 3 S (1 at 2.49 and 2 at 2.75 Å) and 2 I at 3.15 Å. S has 3 Sb (1 at 2.49 and 2 at 2.75 Å). I has 2 Sb at 3.15 Å (83° apart). The shortest Sb–Sb distance is 3.86 Å.", "The strongest bonds, judged by their lengths, form chains, and the shortest contact between those is S–I at 3.81 Å.", "Formation energy: −0.334 eV per atom, from rhombohedral Sb (space group R-3m), orthorhombic S₈ (space group Fddd) and solid I₂ (space group Cmce).", "Magnetism: no moments survive from a start with parallel spins.", "Band gap (BEEF-vdW): 1.72 eV, indirect, from a point near k = (0.5, 0.14, 0) to the zone-boundary point k = (0.5, 0, 0.5). The least direct gap is 1.85 eV, at a point near k = (0.22, 0, 0.33). Spin–orbit coupling, which is left out, may narrow this gap. In our tests on 207 iodides, pooled over methods from PBE and r²SCAN to hybrids and G₀W₀, it took 0.2 eV off the gap in the median, and up to 0.5. Here k is in the reciprocal axes of the conventional cell."]}, "run_times": {"this_calculation": ["VASP, BEEF-vdW single point (12 atoms, 12 k-points, spin-polarised, light settings): 79 s on 16 vCPUs (Intel Xeon).", "The learned potential PET-OMat, finite-difference Hessian to precondition DFT's relaxation, 2 runs (12 atoms): 8 s each on 4 vCPUs (AMD EPYC).", "VASP, BEEF-vdW relaxation, 2 runs (12 atoms): 3.8 min (12 k-points, 4 steps) and 6.2 min (60 k-points, 3 steps) on 16 vCPUs.", "VASP, BEEF-vdW single point with band energies (12 atoms, 24 k-points, bands at 105 k-points): 4.7 min on 16 vCPUs (Intel Xeon).", "Together these used 4.3 vCPU-hours."]}}